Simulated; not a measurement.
{"material": "amorphous C₆₄Si₂₂H₁₄ at 2.324 g/cm³", "nominal_atomic_percent": {"C": 64.0, "H": 14.0, "Si": 22.0}, "how_its_cells_were_made": "Learned potentials (NEPs) cooled 6 melts of about 114 atoms (starting temperature 3900 to 4000 K) at 8.8 to 34 K/ps, at the stated density. Of several coolings of each, the amorphous one of lowest energy was annealed by the learned potential PET-MAD. The amorphous ones were 3 from NEP89. VASP, in r²SCAN+rVV10 without spin, then relaxed each glass's atoms at 0 K. Springs hindered gas molecules from forming while it was hot. The density is an input. So fast a quench leaves far more dangling bonds than a real film has, and the composition may really crystallise or unmix.", "cells": 3, "density": {"method": "It's an input.", "g_per_cm3": 2.32}, "pressure": {"method": "The static pressure at that density, in r²SCAN+rVV10 by our DFT code.", "known_error": "It was within 1.5 GPa of VASP's in 19 films. It depends on the quench, and isn't a prediction of a deposited film's stress.", "gpa": 2.5}, "thermal_conductivity": {"method": "Calculated by the harmonic theory of Allen and Feldman, in r²SCAN+rVV10 without spin, by our plane-wave PAW DFT code. That relaxed each cell's atoms again at its volume, to 0.003 eV/Å, and found its force constants by perturbation theory, at 500 eV and the k-point (¼, ¼, ¼). They were interpolated to 4×4×4 wavevectors. The long-ranged forces of the Born charges are left out in every cell, where the filled and empty levels at that k-point, which may be a defect's, lie within 0.5 eV, and the levels there are smeared by 0.05 eV. A mode's diffusivity sums its couplings to the others by the heat flux, and we gave that sum's delta function a Gaussian's standard deviation of 2 to 2.1 meV, which is four spacings of the lower half of the modes. The modes have Bose–Einstein statistics, and the structure is frozen at every temperature. Anharmonicity, the long free paths of sound waves, any electrons' heat and a film's interfaces are left out.", "known_error": "It failed its check, and can read far too low. For 17 films of silicon nitride, silicon and carbon at room temperature, it gave a median 0.7 of the measured value, and 0.4 to 1.0 for eight in ten. It told them apart no better than one constant does. Hydrogenated silicon came out at a third of the measured value, and a bulk diamond-like carbon at under a tenth. Three carbon films read 0.8 to 1.5 at room temperature, and 0.4 to 0.9 at 100 K.", "numerical_tests": "In tests on ten networks' cells, more k-points moved the value at 300 K by 1% or less, and the Born charges' forces by up to 3%. Twice the atoms raised silicon's by 11%. VASP's force constants, with our own sum, agreed within about 1% in one cell.", "cautions": ["Some of these results are doubtful; see the notes after them."], "at_300_k_w_per_m_k": 1.03, "its_standard_error_over_the_cells": 0.04, "by_cell_at_300_k_w_per_m_k": {"1": 1.05, "2": 1.09, "3": 0.959}, "thermal_diffusivity_at_300_k_mm2_per_s": 0.555, "by_temperature_w_per_m_k": {"100 K": 0.409, "150 K": 0.635, "200 K": 0.807, "250 K": 0.935, "300 K": 1.03, "400 K": 1.16, "500 K": 1.24, "600 K": 1.29}, "notes_on_the_results": {"cautions": ["In cells 1 and 2, halving or doubling the Gaussian changes the value at 100 K by 15 to 18%."]}}, "minimum_thermal_conductivity": {"method": "Cahill and Pohl's formula, for comparison, with the speeds of sound from Voigt's averages of VASP's r²SCAN+rVV10 elastic constants. For those a learned potential proposed how the ions follow a strain.", "known_error": "For 17 films, the value at 300 K was a median 0.75 of the measured one, and 0.55 to 1.5 for eight in ten. It told them apart no better than one constant does.", "longitudinal_and_transverse_speeds_km_per_s": [9.78, 5.56], "at_300_k_w_per_m_k": 1.6, "at_high_temperature_w_per_m_k": 2.5}, "thermodynamics": {"method": "Our harmonic sums over the same r²SCAN+rVV10 modes of our DFT code, at constant volume.", "known_error": "They weren't checked against measurements. They leave out anharmonicity, expansion, the glass transition and the configurational entropy.", "heat_capacity_j_per_g_k": {"100 K": 0.193, "150 K": 0.359, "200 K": 0.52, "250 K": 0.667, "300 K": 0.799, "400 K": 1.02, "500 K": 1.18, "600 K": 1.29}, "vibrational_entropy_at_300_k_j_per_k_and_mole_of_atoms": 8.3, "zero_point_energy_mev_per_atom": 155.0}, "vibrations": {"method": "Our sums over the same harmonic r²SCAN+rVV10 modes and Allen–Feldman diffusivities of our DFT code, with the cells pooled. A participation ratio is 1 where all atoms share a mode's energy equally.", "known_error": "They weren't checked against measurements. In four cells of various glasses, VASP's wavenumbers agreed within about 5 cm⁻¹ (root mean square). So small a cell describes the lowest band poorly, and overstates a localised mode's participation ratio.", "columns": ["per cent of the modes", "their mean diffusivity in mm²/s", "per cent of the conductivity at 300 K", "their mean participation ratio at Γ"], "by_wavenumber_per_cm": {"0 to 200": [7.3, 1.119, 31.7, 0.31], "200 to 400": [17.8, 0.673, 40.7, 0.35], "400 to 600": [16.8, 0.406, 17.8, 0.36], "600 to 800": [16.2, 0.254, 7.1, 0.31], "800 to 1000": [11.7, 0.149, 1.9, 0.16], "1000 to 1200": [9.0, 0.114, 0.6, 0.16], "1200 to 1400": [8.9, 0.053, 0.2, 0.11], "1400 to 1600": [7.0, 0.039, 0.0, 0.09], "1600 to 1800": [0.5, 0.0, 0.0, 0.02], "2000 to 2200": [0.2, 0.0, 0.0, 0.01], "2200 to 2400": [0.3, 0.001, 0.0, 0.01], "2600 to 2800": [0.1, 0.0, 0.0, 0.01], "2800 to 3000": [1.1, 0.0, 0.0, 0.01], "3000 to 3200": [2.7, 0.001, 0.0, 0.01], "3200 to 3400": [0.3, 0.0, 0.0, 0.01]}}, "notes_on_the_results": {"remarks": ["3 of the 6 melts ended with crystallites or stacked layers, and are left out."]}, "run_times": ["r²SCAN+rVV10 relaxation, perturbation theory and Allen–Feldman sums in our DFT code, 3 runs (114 atoms): 494 to 554 s each on 16 vCPUs (AMD EPYC)."]}